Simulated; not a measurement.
{"formula": "Li3Mg2OsO6", "space_group": "C2/m", "property": "electric field gradients and quadrupole couplings", "method": {"name": "r²SCAN", "program": "dft", "known_error": "These runs use the DFT code's usual PAW data, as the ground state did."}, "notes": ["The gradients are for atoms at rest. Vzz is the tensor's principal value of largest size. A coupling is the size of eQVzz/h, for the isotope's tabulated quadrupole moment Q (Stone, IAEA, INDC(NDS)-0833, 2021). A site's number counts its element's sites in the structure's order.", "Spin–orbit coupling is left out, which can move the gradients at and beside Os. In our tests it moved some heavy elements' by next to nothing, and Bi's in Bi₂Se₃ by over half.", "We haven't compared a gradient at Os with measurement, so the known error doesn't cover it.", "The gradients are those of the magnetic state, whose order, uneven filling of the orbitals or slight distortion can give a site a gradient or an asymmetry that the structure's symmetry forbids. Where it makes a site's atoms differ, the largest is given. An NQR line leaves out the hyperfine field of that order, which would split it.", "The gradient at Os depends on how its open d shell is filled, which spin–orbit coupling, left out here, can change. In our tests on four salts of Fe with nearly degenerate d orbitals, the splittings were mostly 1.6 to 3 times too large.", "The remaining notes are on the crystal's structure and ground state.", "With spin–orbit coupling a gap in r²SCAN is usually too narrow, so it needn't be nearer the real one than the gap without.", "The magnetic orders were compared without spin–orbit coupling, which is strong on Os, and can change which is lowest.", "r²SCAN can choose the wrong magnetic order, or give one to a crystal that really has none."], "caution": "Some of these results are doubtful; see the notes after them.", "structure": {"cell": {"a": 5.15, "b": 8.916, "c": 5.115, "beta": 109.71}, "sites": [["Li", "2a", 0, 0, 0], ["Li", "4g", 0, 0.336, 0], ["Mg", "4h", 0, 0.1667, 0.5], ["Os", "2d", 0, 0.5, 0.5], ["O", "4i", 0.2574, 0, 0.7283], ["O", "8j", 0.236, 0.3406, 0.7307]], "relaxed_in": "r²SCAN", "starting_structure": "a calculated one from the Open Quantum Materials Database"}, "values": {"sites": {"Li1": {"Vzz_1e21_V_per_m2": 0.094, "asymmetry": 0.27, "isotope": "7Li", "quadrupole_coupling_size_MHz": 0.091, "highest_NQR_line_MHz": 0.046}, "Li2": {"Vzz_1e21_V_per_m2": -0.049, "asymmetry": 0.84, "isotope": "7Li", "quadrupole_coupling_size_MHz": 0.047, "highest_NQR_line_MHz": 0.026}, "Mg": {"Vzz_1e21_V_per_m2": 0.35, "asymmetry": 0.25, "isotope": "25Mg", "quadrupole_coupling_size_MHz": 1.69, "highest_NQR_line_MHz": 0.502}, "Os": {"Vzz_1e21_V_per_m2": 3.19, "asymmetry": 0.43, "Vzz_axis": "at 52° to its shortest bond (to O)", "isotope": "189Os", "quadrupole_coupling_size_MHz": 66.2, "highest_NQR_line_MHz": 34.1}, "O1": {"Vzz_1e21_V_per_m2": 6.17, "asymmetry": 0.11, "isotope": "17O", "quadrupole_coupling_size_MHz": 3.82, "highest_NQR_line_MHz": 1.14}, "O2": {"Vzz_1e21_V_per_m2": 6.16, "asymmetry": 0.05, "isotope": "17O", "quadrupole_coupling_size_MHz": 3.81, "highest_NQR_line_MHz": 1.14}}}, "ground_state": {"method": "r²SCAN", "program": "dft", "energy_above_hull_meV_per_atom": 3, "magnetic_order": "antiferromagnetic"}, "notes_on_the_results": {"notes": ["By Löwdin's projections in the DFT code, Os's d orbitals hold 5.78 electrons, and dxy + dx²−y² − (dxz + dyz)/2 − dz² is −0.01, with z along the axis of Vzz. These counts move charge from anions to cations, so they compare only between sites with like neighbours, and to about 0.03 electron. A positive imbalance makes Vzz more positive, but uneven p orbitals, which aren't counted, often outweigh it.", "Where the asymmetry is near 1, Vzz's sign and axis say little.", "The remaining notes are on the crystal's structure and ground state.", "A non-collinear magnetic order, of which none was calculated, is likely to be lower.", "Without a U, the gap in r²SCAN of a compound with moments on an open d shell can be several times too narrow."]}, "run_times": {"this_property": ["r²SCAN single point with electric field gradients (24 atoms, 256 k-points, spin-polarised): 42 s on 4 vCPUs (Intel Xeon).", "r²SCAN single point (24 atoms, 256 k-points, spin-polarised): 21 s on 16 vCPUs (AMD EPYC).", "Together these used 8.4 vCPU-minutes."]}}